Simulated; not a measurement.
{"material": "amorphous SiO₂/largely crystalline HfO₂ with an oxide layer of Ac", "family": "dipole layers between amorphous silica and largely crystalline hafnia", "design": {"dopant": "Ac", "codopant": null, "share": 50}, "added_cations_1e14_per_cm2": {"Ac": 7.26}, "method": "Learned potentials made this structure. NEP89 quenched the two films, and PET-MAD relaxed them, and then, with every mass set to 25 u, melted the middle of the stack at 5000 K, held it at 3200 K for 4.5 ps, cooled it to 1400 K in 9 ps and then to 100 K, and relaxed it. r²SCAN at 500 eV (PAW, Γ point, dipole correction) then relaxed it for up to 12 steps, towards 0.12 eV/Å. Atoms tagged 0 stayed where the potentials put them, and those tagged 2 moved as one body. The undoped stacks' and crystalline oxides' values were calculated beforehand in the DFT code, with the same PAW files. A threshold shift is the vacuum step of a blank, which is the same stack with a layer of HfO₂, less this stack's.", "check_against_measurements": "This method missed its check: for six elements, differences between mean shifts were 0.32 V off, where 0.25 was allowed and predicting no change gives 0.44. That supports a large change's direction, and not its size. The other quantities are unchecked. No measured shift was compared for Ac.", "limits": "There is no silicon channel, gate metal or fixed charge, and the layer was put at the interface by hand. The potentials have no explicit long-range electrostatics. PET-MAD's energies favour large dipoles more than r²SCAN's do, so it probably exaggerates differences between layers. The slab's free faces can set its gap. The melt's height is fixed by an assumed volume for each oxide, which the added thickness mostly repeats.", "note": "This is one small glass. Its step scatters from glass to glass by 0.6 to 1.2 V, depending on the layer, so only the mean of many is a prediction. A state's shares are as the DFT code divides it among the atoms, and another division would give other shares.", "zero_of_the_shifts": "The blank only adds HfO₂ to HfO₂, which should shift nothing, yet its vacuum step lies 0.26 ± 0.05 V from that of the stack with no layer, for an unknown cause. So the zero of these shifts is unsure by about that much, and those from the blank were mostly more negative than the measured ones.", "threshold_shift_of_all_cells_V": {"mean": -0.705, "standard_error": 0.076, "cells": 128, "mean_from_the_stack_with_no_layer": -0.44}, "r2SCAN": {"vacuum_step_hafnia_less_silica_eV": -2.138, "slab_gap_eV": 3.154, "highest_filled_state_shares": {"O": 0.9, "Si": 0.0, "Hf": 0.02, "Ac": 0.08}, "lowest_empty_state_shares": {"O": 0.45, "Si": 0.0, "Hf": 0.55, "Ac": 0.0}, "threshold_shift_V": 0.214, "largest_force_left_eV_per_angstrom": 0.11, "dopants": {"Ac": {"effective_coordination_number": 6.11, "oxygen_bond_angstrom": 2.565, "share_of_its_oxygens_on_Si": 0.42, "share_of_its_oxygens_on_Hf": 0.66}}, "Si_O_Si_bridges": 41, "oxygens_on_one_Si": 14, "O_O_bonds": 0}, "structure_from_the_learned_potentials": {"cell_angstrom": [10.5, 10.5, 30.0], "elements": "O O O O O Si O Si O O O O Si O Si O Si O Si O O O O Si O Si Si Si O Si O O O Si O Si Si O Si Si O O Si O O Si O Si O O O O O O O Si Si O O O O Si O O O O O O Si O O Si O O O O Hf O Hf Hf Hf Hf O O O O O O O Hf O O O O O O Hf O Hf Hf O O O O O O Hf O O O O Hf O Hf O O O Hf O Hf O O O O Hf O O O O O Hf Hf Hf O O Hf Hf O O Hf O Hf Hf Hf Ac O Ac O Ac O Ac O O Ac Ac O O O O Ac O Ac O O", "tags": "11101000101010011001111111101001000111111101001000110011101000000100001011211122222121222121112122121111212211212121222222112212221211111211211211111111111111111111", "positions_angstrom": [[2.863, 2.966, 11.293], [2.217, 7.757, 9.991], [4.379, 4.825, 12.607], [7.817, 4.798, 8.089], [1.801, 6.453, 13.748], [1.522, 1.25, 6.338], [5.402, 3.393, 7.832], [4.64, 0.647, 6.47], [4.284, 7.404, 13.341], [2.52, 8.545, 5.518], [4.214, 4.662, 9.887], [1.077, 5.396, 6.819], [4.91, 10.36, 9.427], [9.558, 6.74, 8.05], [8.636, 4.002, 6.933], [9.537, 0.999, 9.598], [2.743, 7.813, 13.68], [3.071, 0.876, 6.224], [10.462, 2.067, 8.692], [6.685, 6.457, 13.638], [0.402, 9.557, 10.662], [7.431, 6.918, 9.346], [4.272, 1.319, 13.123], [0.491, 5.905, 12.816], [5.562, 2.989, 11.393], [1.216, 8.264, 11.153], [5.863, 7.687, 12.987], [1.106, 8.886, 6.236], [0.672, 2.06, 12.334], [4.436, 5.568, 5.837], [0.708, 10.421, 5.776], [0.65, 3.019, 9.832], [4.964, 9.688, 5.836], [10.241, 6.297, 6.631], [1.336, 2.779, 5.733], [9.943, 9.143, 15.92], [4.178, 3.911, 11.33], [0.169, 10.36, 15.071], [5.499, 1.488, 12.123], [9.422, 10.282, 10.727], [7.219, 3.895, 17.363], [9.018, 5.154, 10.408], [2.011, 4.146, 6.365], [8.249, 9.245, 10.279], [1.316, 8.785, 7.862], [4.153, 4.334, 8.317], [6.904, 1.407, 12.923], [5.995, 3.208, 6.308], [0.04, 7.7, 5.853], [4.352, 5.691, 7.458], [0.255, 7.134, 11.76], [4.978, 2.48, 16.18], [7.597, 3.036, 6.202], [9.241, 5.176, 5.964], [3.304, 10.032, 9.584], [1.225, 3.168, 11.331], [6.984, 8.254, 10.075], [9.753, 3.099, 7.674], [6.262, 7.651, 11.424], [5.626, 4.54, 5.443], [3.855, 8.33, 7.757], [4.02, 8.399, 6.128], [4.667, 7.1, 5.391], [5.421, 1.825, 5.704], [1.115, 1.322, 7.884], [5.852, 9.058, 9.276], [2.792, 3.655, 7.718], [5.012, 0.698, 8.054], [2.661, 8.774, 8.78], [3.067, 4.83, 5.323], [5.39, 0.535, 10.807], [8.626, 5.834, 9.019], [5.916, 3.454, 20.288], [4.772, 10.488, 18.262], [2.342, 2.087, 24.675], [6.975, 3.953, 14.521], [2.172, 4.123, 18.76], [7.793, 1.573, 18.761], [7.592, 8.484, 24.248], [2.34, 5.898, 23.153], [0.591, 8.486, 24.251], [0.592, 3.234, 24.25], [7.592, 7.011, 22.86], [7.803, 7.002, 18.846], [0.591, 9.736, 22.666], [9.191, 6.459, 21.108], [0.592, 1.763, 22.861], [5.842, 7.34, 24.674], [0.592, 4.486, 22.668], [7.787, 10.318, 13.839], [9.339, 9.778, 24.622], [3.017, 8.533, 19.541], [1.993, 2.94, 20.777], [0.147, 7.74, 16.15], [9.34, 2.087, 24.674], [8.749, 9.234, 20.042], [4.092, 8.484, 24.252], [7.59, 1.762, 22.86], [4.249, 9.825, 20.227], [5.841, 5.898, 23.152], [5.669, 1.039, 21.016], [8.504, 8.791, 15.237], [6.086, 6.319, 21.065], [9.22, 2.32, 16.307], [2.341, 7.338, 24.677], [9.465, 1.471, 21.077], [5.84, 0.649, 23.15], [9.341, 7.338, 24.676], [2.774, 5.287, 17.276], [3.613, 4.702, 19.961], [4.089, 4.484, 22.669], [9.754, 6.346, 19.213], [7.591, 9.735, 22.665], [6.971, 2.539, 15.876], [4.089, 9.734, 22.667], [7.234, 0.582, 15.63], [2.339, 9.779, 24.625], [2.34, 0.649, 23.151], [0.592, 7.012, 22.861], [9.341, 0.65, 23.149], [5.841, 2.088, 24.675], [5.84, 4.53, 24.627], [6.017, 8.876, 20.06], [0.638, 4.91, 19.811], [7.591, 3.234, 24.251], [4.091, 1.762, 22.862], [9.627, 5.178, 17.521], [4.091, 7.011, 22.864], [7.589, 4.485, 22.667], [2.338, 4.529, 24.628], [7.439, 2.188, 20.598], [9.342, 5.899, 23.152], [7.527, 7.802, 20.86], [1.933, 0.104, 17.708], [2.158, 1.806, 15.768], [3.662, 1.276, 17.232], [4.059, 2.78, 20.808], [9.341, 4.528, 24.624], [0.499, 2.552, 18.37], [0.48, 1.198, 16.708], [5.842, 9.78, 24.624], [0.119, 3.239, 21.01], [9.047, 3.346, 18.048], [4.091, 3.234, 24.252], [0.57, 9.897, 19.948], [0.516, 7.745, 18.899], [8.173, 6.156, 15.667], [1.022, 4.644, 11.976], [4.492, 4.913, 14.993], [8.778, 3.749, 20.051], [2.32, 7.78, 17.302], [6.291, 9.133, 13.528], [3.52, 2.478, 18.739], [5.714, 5.474, 18.899], [7.56, 4.658, 12.163], [9.134, 10.483, 12.318], [9.605, 5.581, 13.58], [2.748, 8.688, 15.007], [2.752, 0.556, 20.97], [2.07, 0.669, 13.491], [5.766, 6.187, 16.417], [7.332, 9.797, 18.109], [9.773, 10.018, 17.346], [2.153, 8.749, 12.448]]}, "structure_after_r2SCAN": {"cell_angstrom": [10.5, 10.5, 30.0], "elements": "O O O O O Si O Si O O O O Si O Si O Si O Si O O O O Si O Si Si Si O Si O O O Si O Si Si O Si Si O O Si O O Si O Si O O O O O O O Si Si O O O O Si O O O O O O Si O O Si O O O O Hf O Hf Hf Hf Hf O O O O O O O Hf O O O O O O Hf O Hf Hf O O O O O O Hf O O O O Hf O Hf O O O Hf O Hf O O O O Hf O O O O O Hf Hf Hf O O Hf Hf O O Hf O Hf Hf Hf Ac O Ac O Ac O Ac O O Ac Ac O O O O Ac O Ac O O", "tags": "11101000101010011001111111101001000111111101001000110011101000000100001011211122222121222121112122121111212211212121222222112212221211111211211211111111111111111111", "positions_angstrom": [[2.836, 2.961, 11.378], [2.194, 7.737, 9.948], [4.532, 4.774, 12.552], [7.817, 4.798, 8.089], [1.977, 6.642, 13.611], [1.522, 1.25, 6.338], [5.402, 3.393, 7.832], [4.64, 0.647, 6.47], [4.438, 7.513, 13.242], [2.52, 8.545, 5.518], [4.111, 4.669, 9.874], [1.077, 5.396, 6.819], [5.024, 10.274, 9.354], [9.558, 6.74, 8.05], [8.636, 4.002, 6.933], [9.504, 1.045, 9.559], [2.907, 8.01, 13.532], [3.071, 0.876, 6.224], [10.462, 2.067, 8.692], [6.858, 6.546, 13.321], [0.518, 9.697, 10.563], [7.43, 6.846, 9.494], [4.499, 1.22, 12.973], [0.648, 6.066, 12.722], [5.532, 2.936, 11.143], [1.271, 8.378, 11.102], [6.01, 7.84, 12.874], [1.106, 8.886, 6.236], [0.504, 2.45, 12.379], [4.436, 5.568, 5.837], [0.708, 10.421, 5.776], [0.703, 3.03, 9.791], [4.964, 9.688, 5.836], [10.241, 6.297, 6.631], [1.336, 2.779, 5.733], [10.25, 9.547, 15.755], [4.193, 3.885, 11.295], [0.379, 10.743, 14.812], [5.653, 1.482, 11.923], [9.48, 10.288, 10.628], [7.633, 4.496, 17.184], [9.135, 5.106, 10.337], [2.011, 4.146, 6.365], [8.396, 9.202, 10.118], [1.316, 8.785, 7.862], [4.153, 4.334, 8.317], [7.104, 1.595, 12.65], [5.995, 3.208, 6.308], [0.04, 7.7, 5.853], [4.352, 5.691, 7.458], [0.252, 7.358, 11.788], [5.269, 2.923, 16.109], [7.597, 3.036, 6.202], [9.241, 5.176, 5.964], [3.418, 9.96, 9.612], [1.205, 3.37, 11.286], [7.05, 8.314, 9.971], [9.753, 3.099, 7.674], [6.165, 8.105, 11.306], [5.626, 4.54, 5.443], [3.855, 8.33, 7.757], [4.02, 8.399, 6.128], [4.667, 7.1, 5.391], [5.421, 1.825, 5.704], [1.115, 1.322, 7.884], [6.028, 9.062, 8.984], [2.792, 3.655, 7.718], [5.012, 0.698, 8.054], [2.661, 8.774, 8.78], [3.067, 4.83, 5.323], [5.637, 0.43, 10.685], [8.626, 5.834, 9.019], [6.255, 3.864, 20.019], [5.017, 10.823, 17.951], [2.735, 2.722, 24.414], [7.218, 4.184, 14.496], [2.483, 4.544, 18.46], [7.981, 2.049, 18.314], [7.984, 9.12, 23.987], [2.733, 6.534, 22.892], [0.984, 9.121, 23.99], [0.985, 3.87, 23.989], [7.985, 7.647, 22.599], [8.171, 7.507, 18.576], [0.984, 10.372, 22.405], [9.587, 6.974, 20.837], [0.985, 2.399, 22.599], [6.235, 7.975, 24.413], [0.985, 5.122, 22.406], [7.896, 10.536, 13.743], [9.732, 10.414, 24.36], [3.264, 9.1, 19.49], [2.262, 3.448, 20.485], [0.529, 8.195, 15.97], [9.733, 2.722, 24.413], [9.068, 9.769, 19.777], [4.485, 9.12, 23.99], [7.983, 2.397, 22.599], [4.629, 10.322, 19.989], [6.234, 6.534, 22.891], [6.07, 1.475, 20.76], [8.747, 9.162, 15.215], [6.458, 6.855, 20.843], [9.525, 2.772, 16.076], [2.734, 7.973, 24.415], [9.826, 1.985, 20.816], [6.233, 1.284, 22.888], [9.734, 7.973, 24.414], [3.107, 5.717, 17.017], [3.942, 5.096, 19.668], [4.482, 5.12, 22.408], [10.118, 6.875, 18.907], [7.984, 10.371, 22.403], [7.274, 2.903, 15.939], [4.482, 10.37, 22.406], [7.425, 0.964, 15.462], [2.732, 10.415, 24.363], [2.733, 1.285, 22.89], [0.984, 7.648, 22.6], [9.734, 1.285, 22.888], [6.234, 2.724, 24.414], [6.233, 5.166, 24.365], [6.339, 9.311, 19.785], [0.936, 5.373, 19.488], [7.984, 3.869, 23.99], [4.484, 2.398, 22.6], [10.044, 5.708, 17.216], [4.484, 7.646, 22.603], [7.982, 5.121, 22.406], [2.731, 5.165, 24.366], [7.78, 2.581, 20.184], [9.734, 6.534, 22.89], [7.911, 8.322, 20.568], [2.19, 0.524, 17.448], [2.465, 2.143, 15.445], [3.913, 1.647, 16.948], [4.36, 3.2, 20.472], [9.734, 5.163, 24.362], [0.889, 3.017, 18.003], [0.76, 1.631, 16.379], [6.234, 10.415, 24.362], [0.434, 3.82, 20.786], [9.499, 3.909, 17.752], [4.484, 3.869, 23.99], [0.93, 10.452, 19.674], [0.89, 8.254, 18.685], [8.37, 6.519, 15.424], [1.224, 4.936, 11.716], [4.725, 5.212, 14.89], [9.111, 4.177, 19.742], [2.727, 8.282, 17.119], [6.502, 9.204, 13.601], [3.782, 2.86, 18.456], [6.055, 5.945, 18.66], [7.76, 4.422, 12.135], [9.207, 10.49, 12.206], [9.837, 5.617, 13.524], [2.965, 8.999, 14.772], [3.237, 1.219, 20.71], [2.186, 0.902, 13.137], [6.009, 6.704, 16.242], [7.607, 10.117, 17.724], [10.078, 10.491, 17.13], [2.303, 8.9, 12.282]]}, "run_times": ["melt and quench of 2 cells with the learned potential PET-MAD, 64 runs (164 atoms): 2,915 to 5,634 s each on 4 vCPUs (AMD EPYC, Intel Xeon).", "r²SCAN relaxation, 128 runs (164 atoms): 361 to 2,056 s each on 16 vCPUs (AMD EPYC, Intel Xeon).", "HSE06 single point, 4 runs (164 atoms): 862 to 1,192 s each on 16 vCPUs (AMD EPYC)."]}